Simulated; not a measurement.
{"formula": "Nb2Zn", "space_group": "P4_2/mnm", "property": "orbital make-up of the electronic states", "method": {"name": "r²SCAN, with Löwdin's projections of the states", "program": "our DFT code", "known_error": "In our tests on 61 crystals, our DFT code and VASP agreed within 0.05 eV on a centre and 1 point on a share nine times in ten, but another choice of orbitals often changes a share by 10 to 60% of itself, and typically moves a centre by 0.1 eV, or by 0.3 for an early metal's d and 0.7 for a metal's p."}, "notes": ["Our DFT code projects the states on free atoms' orbitals, made orthogonal by Löwdin's method, and our own script averages over energy, so counts and shares are approximate.", "A shell's centre is the mean energy of the middle 80% of its filled states, over all its element's atoms, and its marks are the means around their 10% and 90% points. Its count includes its share of the bonds, so a formally empty shell has one too.", "In our tests against measurement (in arXiv:1505.05245 and arXiv:2007.11150), r²SCAN put the d states of Zn and Cd 1.6 to 3.2 eV too high.", "Energies are from the Fermi level, and states are counted down to −17 eV. A shell may have gaps between its marks, so its centre is a mean and needn't be a level. Weight in a distant band can pull a mark far out, and the centre too.", "Densities of states are of both spins, and are converged to about 5%, except beside narrow peaks and in dips. Those at the Fermi level are averaged over about 0.1 eV, so beside a steep edge they take in its tail.", "The rest of the states lies in shells that aren't named, such as most elements' outer s, or in no orbital, as between the atoms. Most metals' empty p shells aren't projected on, so their neighbours' counts and shares take in part of that weight."], "structure": {"cell": {"a": 9.796, "c": 5.163}, "sites": [["Nb", "4f", 0.3979, 0.3979, 0], ["Nb", "8i", 0.1299, 0.4633, 0], ["Nb", "8j", 0.183, 0.183, 0.2504], ["Zn", "2a", 0, 0, 0], ["Zn", "8i", 0.0672, 0.7452, 0]], "relaxed_in": "r²SCAN", "starting_structure": "a calculated one from the Alexandria database"}, "values": {"filled_shells": {"Nb 4d": {"electrons_per_atom": 4.5, "centre_eV": -1.8, "lower_mark_eV": -4.1, "upper_mark_eV": -0.4}, "Zn 3d": {"electrons_per_atom": 9.9, "centre_eV": -7.16, "lower_mark_eV": -7.6, "upper_mark_eV": -6.8}}, "states_at_the_fermi_level_per_eV_per_atom": 0.81, "mean_states_per_eV_per_atom_in_ranges_from_the_fermi_level": {"−1.5 to 0 eV": 1.0, "−0.3 to 0 eV": 0.95, "0 to 0.3 eV": 0.78, "0 to 1.5 eV": 0.65}, "shares_at_the_fermi_level_percent": {"Nb 4d": 82, "Zn 3d": 1, "the rest": 17}, "states_at_the_fermi_level_per_eV_per_atom_of_its_element": {"Nb 4d": 1.0, "Zn 3d": 0.031}}, "ground_state": {"method": "r²SCAN", "program": "our DFT code", "energy_above_hull_meV_per_atom": 14, "magnetic_order": "none"}, "notes_on_the_results": {"notes": ["Within 1.5 eV of the Fermi level the density of states, per eV and atom and averaged over about 0.1 eV, is highest (1.21) at −1.35 eV. Within 1.5 eV of the Fermi level it is lowest (0.44) at +0.55 eV."]}, "run_times": {"this_property": ["Our DFT code, r²SCAN single point with density of states (30 atoms, 112 k-points, 637-point k-mesh for the density of states): 1.8 min on 16 vCPUs (Intel Xeon)."]}}